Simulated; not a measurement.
{"formula": "NaBrO3", "space_group": "P2_13", "property": "refractive index and optical absorption", "method": {"name": "r²SCAN by independent particles, moved to HSE06's gap, without excitons, local fields, phonons or spin–orbit coupling", "program": "dft", "known_error": "In our tests on 54 crystals with direct gaps over 1.2 eV, it missed the refractive index measured below the gap by 3% on average, while Abbe numbers were about a quarter too high, and absorption near the edge was often only half the measured."}, "notes": ["The onsets share the error of HSE06's gap. In our tests on 19 crystals other than halides to which it gave over 6 eV, HSE06 missed the measured gap, mostly an edge of absorption, by 0.65 eV on average, and was usually too narrow.", "Coordinates of k are in the reciprocal axes of the conventional cell.", "The remaining notes are on the crystal's structure and ground state.", "The gap in r²SCAN is typically 20 to 30% too narrow, by our tests."], "caution": "Some of these results are doubtful; see the notes after them.", "values": {"refractive_index_at_long_wavelengths": 1.73, "electronic_permittivity": 3.0, "refractive_index_at_589_nm": 1.76, "abbe_number": 37, "onset_of_direct_absorption_at_1_per_μm_eV": 6.35, "onset_above_band_gap_eV": 0.0, "onset_of_direct_absorption_at_10_per_μm_eV": 6.35, "direct_absorption_at_589_nm_per_μm": 0, "efficiency_of_an_ideal_solar_cell_0.5_μm_thick_by_direct_absorption_percent": 0.0}, "measured": ["The measured refractive index is 1.611, on a powder (Swanson et al., NBS Circular 539, 1955).", "An index that is measured with visible or near-infrared light lies above its long-wavelength limit, and the more so the nearer the light is to the gap.", "Measured: refractive index 1.611 (cubic, at 694.3 nm).", "Measured: refractive index 1.617 (cubic, single crystal, at 579 nm).", "Measured: refractive index 1.616 (cubic, single crystal, at 589 nm)."], "structure": {"cell": {"a": 6.671}, "sites": [["Na", "4a", 0.0774, 0.0774, 0.0774], ["Br", "4a", 0.4039, 0.4039, 0.4039], ["O", "12b", 0.0058, 0.2147, 0.4017]], "relaxed_in": "r²SCAN", "starting_structure": "a measured one from the Crystallography Open Database"}, "ground_state": {"method": "r²SCAN", "program": "dft", "energy_above_hull_meV_per_atom": 127, "magnetic_order": "none"}, "notes_on_the_results": {"notes": ["Every transition is moved up by 1.16 eV, which makes the least direct gap 6.35 eV, as in HSE06. That is also its band gap.", "The transition across r²SCAN's least direct gap, at a point near k = (0.4, 0, 0), is allowed: its Kane energy 2|p|²/m is 1.23 eV, as a mean over polarisations. That is summed over the 2 transitions within about 0.03 eV of the lowest. Another strong transition lies only 0.13 eV higher, and isn't counted.", "Up to 13 eV, the mean ε₂, smoothed by 0.1 eV, has peaks of 4.2 at 6.5 eV, 4.3 at 7.0 eV, 7.0 at 8.7 eV and 3.9 at 12.2 eV.", "Spin–orbit coupling, which is left out, narrows the band gap by 0.06 eV, and may move the onsets by as much."]}, "run_times": {"this_property": ["HSE06 single point with band energies (20 atoms, 3×3×3 k-mesh, bands at 6 k-points): 32 s on 16 vCPUs (AMD EPYC).", "r²SCAN single point with independent-particle optics, 2 runs (20 atoms, 54 k-points): 15 s (1 k-point for the optics, 40 empty bands) and 1.7 min (63 empty bands, k·p interpolation between the k-points) on 4 vCPUs (AMD EPYC).", "Together these used 16 vCPU-minutes."]}}